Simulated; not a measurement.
{"formula": "Na5V3F14", "space_group": "Cccm", "property": "relaxed structure and formation energy", "method": {"name": "r²SCAN+U (U = 1 eV on V)", "program": "dft", "known_error": "On oxides and halides with a U in our tests, it missed measured formation enthalpies by 0.03 eV per atom and volumes by 1% on average. Its competing phases and elements may have used any of our builds. Put on one zero, their energies agreed within 0.13 meV per atom in nine of ten, but about one magnetic run in fifty ended in another state."}, "notes": ["A learned potential took the relaxation's first steps, and DFT finished it. No distortion of lower symmetry was looked for, except any that an order of spins or orbitals brings, so the crystal may be unstable against one.", "The hull is built from a list of measured and predicted phases of these elements, in the same method. Most of those were relaxed by a learned potential and then loosely by DFT, which in a few left the potential's cell as it was.", "The energies of the metals with a U, and of O₂, F₂ and Cl₂, each have a shift that is fitted to measured formation enthalpies.", "In our tests on fluorides of Cr and Co, the method favoured the metal's higher valence by about 0.2 eV per metal atom, which bears on the energy above the hull.", "A label such as Na1 counts that element's sites, in the structure's order.", "The crystal's structure is within 0.1 Å of space group P4/mnc.", "The formation energy is relative to bcc Na, V's fitted energy and F₂'s fitted energy.", "Our list of phases has no other structure of this formula, so none was compared.", "In our tests on five chlorides and bromides, the gap in r²SCAN with a U was up to 1.5 eV too narrow. We have tested no fluoride, whose gap may be several eV too narrow.", "r²SCAN+U can choose the wrong magnetic order, or give one to a crystal that really has none.", "With a U, an order of the d orbitals can distort a crystal far more than it really does."], "caution": "Some of these results are doubtful; see the notes after them.", "values": {"formation_energy_eV_per_atom": -3.144, "energy_above_hull_meV_per_atom": 10, "band_gap_eV": 1.8, "gap_is_direct": true, "least_direct_gap_eV": 1.8, "density_g_per_cm3": 3.23, "volume_Å3_per_atom": 12.49, "magnetic_order": "antiferromagnetic", "kind_of_order_is_decided_in_this_method": false, "net_moment_μB_per_formula_unit": 0.0, "dimensions_of_bonding": 3, "is_polar": false, "nearest_neighbours_Å": {"V–F": 1.91, "Na–F": 2.24}, "neighbours": {"Na1": "8 F at 2.67 Å [NaF₈ cube]", "Na2 and Na3": "8 F (4 at 2.24 to 2.31 and 4 at 2.68 to 2.75 Å)", "V1, V2 and V3": "6 F at 1.91 to 2.00 Å [VF₆ octahedron, angles 84 to 96°]", "F1": "1 V at 1.91 Å and 4 Na (2 at 2.68 and 2 at 2.69 Å)", "F2 and F3": "2 V at 1.92 to 2.00 Å (135 to 137° apart) and 2 Na at 2.73 to 2.75 Å", "F4 and F5": "1 V at 1.91 to 1.92 Å and 3 Na (2 at 2.24 to 2.31 and 1 at 2.67 Å)"}, "shortest_distances_of_other_pairs_Å": {"Na–V": 3.43, "V–V": 3.64, "Na–Na": 3.66}, "lowest_mixture_of_other_formulas": [{"formula": "Na2VF5", "space_group": "P2_1/c", "share_of_atoms": 0.727, "formation_energy_eV_per_atom": -3.146, "structure_is_from": "the Materials Project"}, {"formula": "NaVF4", "space_group": "P2_1/c", "share_of_atoms": 0.273, "formation_energy_eV_per_atom": -3.175}], "energy_above_that_mixture_meV_per_atom": 10}, "measured": ["Measured on Na5V3F14 (chiolite): saturation moment per atom 0.0882 μB (4.2 K).", "Measured on Na5V3F14 (phase not stated): saturation moment per atom 0.0882 μB (powder, extrapolated to 0 K).", "Measured on Na5V3F14 (chiolite type): saturation moment per atom 0.0882 μB."], "structure": {"cell": {"a": 10.284, "b": 10.331, "c": 10.342}, "sites": [["Na", "4e", 0.25, 0.25, 0], ["Na", "8g", 0.2199, 0, 0.25], ["Na", "8h", 0, 0.2786, 0.25], ["V", "4c", 0, 0, 0], ["V", "4d", 0, 0.5, 0], ["V", "4f", 0.25, 0.75, 0], ["F", "8k", 0.25, 0.25, 0.3156], ["F", "8l", 0.0789, 0.6767, 0], ["F", "8l", 0.1778, 0.9256, 0], ["F", "16m", 0.0711, 0.1141, 0.1282], ["F", "16m", 0.1125, 0.4274, 0.1283]], "relaxed_in": "r²SCAN+U (U = 1 eV on V)", "before_relaxation": {"source": "a calculated one from the Materials Cloud three-dimensional crystals database, as copied in the data set Massive Atomic Diversity", "space_group": "P4/mnc", "cell": {"a": 7.305, "c": 10.525}, "sites": [["Na", "2a", 0, 0, 0], ["Na", "8g", 0.2227, 0.7227, 0.25], ["V", "2b", 0, 0, 0.5], ["V", "4c", 0, 0.5, 0], ["F", "4e", 0, 0, 0.3208], ["F", "8h", 0.2548, 0.5811, 0], ["F", "16i", 0.0376, 0.3126, 0.1265]]}}, "notes_on_the_results": {"notes": ["The crystal's relaxation began in space group P4/mnc with 44 atoms in the primitive cell, and didn't keep that symmetry.", "Through its 8 F, Na1 shares edges with 8 Na and 4 V. Through their 8 F, Na2 and Na3 each share edges with 6 Na and 4 V, and corners with 4 Na and 2 V. Through their 6 F, V1 and V2 each share edges with 6 Na, and corners with 4 Na and 2 V (V–F–V 135 to 137°). Through its 6 F, V3 shares edges with 8 Na, and corners with 4 V (V–F–V 135 to 137°).", "The magnetic order is undecided, since the lowest states are too close to rank with confidence.", "Occupations of the d shells' natural orbitals, out of 1 for each spin, with U = 1 eV on V: V3, majority 0.99 × 2, 0.23, 0.18, 0.13 and minority 0.19, 0.17, 0.10, 0.08, 0.06; V1, majority 0.99 × 2, 0.23, 0.17, 0.12 and minority 0.19, 0.16, 0.10, 0.07 × 2; V2, majority 0.99 × 2, 0.24, 0.17, 0.13 and minority 0.20, 0.15, 0.10, 0.07 × 2.", "The electrons with a U may settle in several states, and this is the lowest that a search found in this cell. The orbitals with a U have less symmetry than the starting structure, and the atoms were free to follow.", "The band gap is direct, at the zone-boundary point k = (0, 1, 0.5). Here k is in the reciprocal axes of the conventional cell."]}, "run_times": {"relaxation_and_ground_state": ["The learned potential PET-OMat, first guess at the structure, which DFT may not use (44 atoms): 9 s on 4 vCPUs (AMD EPYC).", "r²SCAN+U single point (44 atoms, 3×3×3 k-mesh, spin-polarised): 42 s on 16 vCPUs (AMD EPYC).", "r²SCAN+U search for the lowest filling of the orbitals, 3 runs (44 atoms, 4 k-points, spin-polarised, light settings): 95 s to 14 min each on 4 vCPUs (AMD EPYC), summing to 27 min.", "r²SCAN+U single point, 46 runs (spin-polarised): from 13 s (44 atoms, 16 k-points, light settings) to 1.9 min (88 atoms, 16 k-points, light settings) on 16 vCPUs (AMD EPYC), summing to 39 min.", "r²SCAN+U single point (44 atoms, 32 k-points, light settings): 27 s on 4 vCPUs (AMD EPYC).", "r²SCAN+U relaxation, 5 runs (44 atoms, spin-polarised): from 28 s (32 k-points, 2 steps) to 1.9 min (32 k-points, 5 steps) on 16 vCPUs (AMD EPYC), summing to 6.9 min.", "r²SCAN+U single point with band energies, 2 runs (44 atoms, 72 k-points, spin-polarised): 56 s (bands at 38 k-points) and 82 s (bands at 65 k-points) on 16 vCPUs (AMD EPYC).", "Together these used 15 vCPU-hours."]}}